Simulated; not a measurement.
{"formula": "TiTaNb", "space_group": "Fmm2", "property": "Bader charges", "method": {"name": "r²SCAN, with Bader's analysis of the density", "program": "our DFT code", "known_error": "In our tests on over 100 crystals, our DFT code's and VASP's mean charges of an element differed by 0.01 e in the median, and by about 0.3 e at most, in perchlorates, where our DFT code's match a calculation with all the electrons."}, "notes": ["A Bader charge is not an oxidation state: in a salt it's usually smaller, and in an alloy it also counts how the atoms share the space.", "Our own script averages the atoms' charges, and gives any maximum of the density on a bond between two like atoms of a non-metal or metalloid to those atoms.", "Electrons between the atoms, as in an electride, count as an atom's unless the density has a maximum there.", "The values leave out spin–orbit coupling."], "caution": "The crystal's structure or ground state is in some doubt; see the notes after the results.", "values": {"mean_charges_e": {"Ti": 0.71, "Ta": -0.44, "Nb": -0.27}, "mean_basin_volumes_Å3": {"Ti": 13.4, "Ta": 20.4, "Nb": 19.5}}, "structure": {"cell": {"a": 3.319, "b": 4.557, "c": 14.109}, "sites": [["Ti", "4a", 0, 0, 0], ["Ta", "4a", 0, 0, 0.3348], ["Nb", "4a", 0, 0, 0.6676]], "relaxed_in": "r²SCAN", "starting_structure": "a calculated one, made by putting other elements into a structure from the Materials Project or the Crystallography Open Database and relaxing it with the learned potential PET-OMat"}, "ground_state": {"method": "r²SCAN", "program": "our DFT code", "energy_above_hull_meV_per_atom": 46, "magnetic_order": "antiferromagnetic"}, "notes_on_the_results": {"notes": ["The remaining notes are on the crystal's structure and ground state.", "Another structure of this formula, one from Alexandria in space group P3m1, lies 9 meV per atom below the crystal.", "DFT often gives a metal weak moments that the real one lacks, so this one's may not be real.", "In its magnetic order, a distortion strains the crystal by up to 1.7%, which is averaged out in the structure that is given."]}, "run_times": {"this_property": ["Our DFT code, r²SCAN single point with Bader charges (6 atoms, 2,304 k-points, spin-polarised): 5.2 min on 16 vCPUs (AMD EPYC)."]}}